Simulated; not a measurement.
{"formula": "Sr4V2O4(Se2O5)(SeO3)4", "space_group": "Fdd2", "property": "the gap, split-off energies, and Rashba and valley splittings of an insulator", "method": {"name": "a study of the band edges with spin–orbit coupling, starting from the crystal as relaxed in r²SCAN", "program": "dft", "settings": {"functional": "r2SCAN"}, "run_in": "r²SCAN with spin–orbit coupling", "as_run": ["The DFT code calculated the crystal again in r²SCAN with spin–orbit coupling, self-consistently and with no atom moved."], "in_general": "The DFT code finds the band edges self-consistently with spin–orbit coupling, on the ground state's structure. A Rashba or other linear coefficient is half the slope at which the spins' branches part, from where time reversal joins them. In r²SCAN, split-off energies lie typically 5% under the measurements in Carrier and Wei (arXiv:cond-mat/0403409). One giant Rashba splitting matches Sakano's photoemission (arXiv:1205.3005). The gaps are too narrow. The DFT code gives the levels and spins. Our own scripts take their differences and slopes, and take the crystal field out of a split-off energy by Hopfield's model."}, "notes": ["The DFT code calculated the crystal again in r²SCAN with spin–orbit coupling, self-consistently and with no atom moved."], "values": {"band_gap_with_spin–orbit_coupling_in_r²SCAN_in_eV": 2.99, "split-off_energy_of_the_valence_edge_in_r²SCAN_in_eV": null, "spin_splitting_at_the_valence_edge_in_r²SCAN_in_meV": 0, "linear_coefficient_of_the_valence_edge's_spin_splitting_in_r²SCAN_in_eV_Å": 0.01, "share_of_Rashba's_pattern_in_the_valence_edge's_spins_in_r²SCAN_in_%": 0, "share_of_the_valence_edge's_spins_on_one_axis_in_r²SCAN_in_%": null, "overall_share_of_the_valence_edge's_spins_on_one_axis_in_r²SCAN_in_%": null, "split-off_energy_of_the_conduction_edge_in_r²SCAN_in_eV": null, "spin_splitting_at_the_conduction_edge_in_r²SCAN_in_meV": 8, "linear_coefficient_of_the_conduction_edge's_spin_splitting_in_r²SCAN_in_eV_Å": null, "share_of_Rashba's_pattern_in_the_conduction_edge's_spins_in_r²SCAN_in_%": null, "share_of_the_conduction_edge's_spins_on_one_axis_in_r²SCAN_in_%": null, "overall_share_of_the_conduction_edge's_spins_on_one_axis_in_r²SCAN_in_%": null, "valley_splitting_of_the_valence_edge_in_r²SCAN_in_meV": 0}, "structure": {"cell": {"a": 12.15, "b": 25.342, "c": 12.896}, "sites": [["Sr", "16b", 0.1076, 0.2142, 0], ["Sr", "16b", 0.1209, 0.3775, 0.9769], ["V", "16b", 0.1072, 0.1303, 0.2554], ["Se", "16b", 0.0992, 0.0617, 0.9579], ["Se", "16b", 0.1082, 0.4497, 0.7235], ["Se", "16b", 0.1233, 0.0235, 0.507], ["O", "8a", 0, 0, 0.44], ["O", "16b", 0.0156, 0.4236, 0.5312], ["O", "16b", 0.0339, 0.4056, 0.7978], ["O", "16b", 0.0388, 0.2131, 0.5551], ["O", "16b", 0.0474, 0.0524, 0.8367], ["O", "16b", 0.0585, 0.165, 0.1596], ["O", "16b", 0.0696, 0.0504, 0.6146], ["O", "16b", 0.0703, 0.1546, 0.3978], ["O", "16b", 0.0768, 0.2166, 0.802], ["O", "16b", 0.0808, 0.3279, 0.46], ["O", "16b", 0.0871, 0.3706, 0.1891]], "relaxed_in": "r²SCAN", "starting_structure": "a measured one from the Crystallography Open Database"}, "notes_on_the_results": {"notes": ["Band gap with the coupling: 2.99 eV, indirect, from Γ to a point near k = (0.42, 0.42, 0.08), against 3.00 eV without it. At the valence edge's k-point the direct gap is only 3.7 meV wider. Here k is in the reciprocal axes of the conventional cell.", "Without the coupling, neither edge is a threefold level that lies clear of the other bands, so no split-off energy is given.", "Spins at the valence edge: the band's two branches lie within 1 meV of each other. Near Γ they have no splitting that is linear in k, or one with a coefficient under 0.05 eV Å. The fit gives about 0.014, which is too small for this tool to resolve.", "Spins at the conduction edge: the band's two branches lie 8.3 meV apart. The edge is a valley away from the k-points at which time reversal makes them meet, so it has no linear coefficient."]}, "run_times": {"this_calculation": ["r²SCAN+SOC single point with band energies (66 atoms, 9 k-points, with a search for the band edges over many further k-points): 7.9 min on 16 vCPUs (AMD EPYC)."]}}